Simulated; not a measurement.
{"formula": "La2ZnPdO6", "space_group": "P2_1/c", "property": "point defect", "of": {"defect": "La on Pd's site"}, "method": {"name": "HSE06 supercell at one k-point, with the atoms held where r²SCAN left them after a search in PBEsol, and corrected for its size", "program": "VASP 6.6.1, with our DFT code for the band gap and the permittivities, and pydefect 0.10.1 for the correction", "known_error": "This sort of defect wasn't checked systematically, but donors' levels deeper than 0.1 eV were 0.3 eV from measured ones on average, and anion vacancies' 0.5 eV; it binds localised holes less deeply than our study in r²SCAN, by up to 2 eV in the widest gaps."}, "notes": ["Charges from +1 to −1 were calculated, in a supercell of 80 atoms whose images lie 11.2 Å apart. There, at one mean-value k-point, away from Γ, VASP relaxed ten defect structures with PBEsol, and then, with r²SCAN, the best at each charge that the defect held. A relaxation stops, often at its first step in the second functional, once it is predicted to gain under 4 meV more in the first or 8 meV in the second, and that gain is counted. One that runs out of steps may have up to 50 meV left. The size correction (after Kumagai and Oba) uses a static permittivity of 22 to 23 by axis.", "Where La has a partly filled d or f shell, its levels are less sure, since its structures and spins come from semilocal functionals, and a hybrid too can misplace such a shell.", "This La has no valence electron left to give once the defect's charge is −1, so at +1 the further holes are on the host's atoms. Only the nearest neighbours are listed, so longer bonds may be left out.", "The remaining notes are on the crystal's structure and ground state.", "The gap of an oxide of Zn, Cd, In or tetravalent Sn in r²SCAN is often half the real one."], "caution": "Some of these results are doubtful; see the notes after them.", "values": {"host_band_gap_eV": 2.94, "stable_charges": [1, 0, -1], "transition_levels": [{"charges": "+1/0", "above_valence_band_eV": 0.21, "below_conduction_band_eV": 2.73}, {"charges": "0/-1", "above_valence_band_eV": 0.66, "below_conduction_band_eV": 2.28}]}, "structure": {"cell": {"a": 5.583, "b": 5.652, "c": 9.673, "beta": 125.22}, "sites": [["La", "4e", 0.2594, 0.0451, 0.7496], ["Zn", "2a", 0, 0, 0], ["Pd", "2d", 0.5, 0, 0.5], ["O", "4e", 0.169, 0.0186, 0.253], ["O", "4e", 0.2573, 0.7064, 0.0448], ["O", "4e", 0.3409, 0.213, 0.0456]], "relaxed_in": "r²SCAN", "starting_structure": "a calculated one from the Alexandria database"}, "ground_state": {"method": "r²SCAN", "program": "our DFT code", "energy_above_hull_meV_per_atom": 0, "magnetic_order": "none"}, "notes_on_the_results": {"notes": ["VASP then ran HSE06 on three of the defect's structures and on the perfect cell, with the atoms held. Those are the states that were stable in r²SCAN or might become so, with any other spin that lay lowest in PBEsol but that neither of the two could hold, and the hybrid hasn't tested any other charge. The valence-band top is the perfect cell's highest level, moved by r²SCAN's step from its k-point to the true top, and the gap of 2.9 eV is HSE06's by our DFT code.", "As the Fermi level rises through the gap, the defect's charge goes from +1 to 0, then −1. (+1/0) lies 0.21 eV above the valence-band top and 2.73 eV below the conduction-band bottom. (0/−1) lies 0.66 eV above the valence-band top and 2.28 eV below the conduction-band bottom.", "Counting from the valence-band top, the study from r²SCAN's energies, in the same gap, has (+1/0) unsettled at 0.22 eV; (0/−1) at 0.63 eV. That study's energy at a charge of 0 isn't plain r²SCAN's, whose self-interaction tends to spread a carrier. The trapped hole's energy is taken from its orbital, as calculated in the same structure without that carrier.", "At a charge of −1, it has 6 O at 2.28 Å, where Pd had 6 O at 2.01 Å. At a charge of 0, with one unpaired electron and 68% of the atoms' spin on two O, it has 6 O at 2.25 to 2.29 Å, where Pd had 6 O at 2.01 Å. At a charge of +1, it has 6 O at 2.20 to 2.41 Å, where Pd had 6 O at 2.01 Å, and lies 0.3 Å off the site, and one O atom has moved 1.2 Å off its site, and two O have formed a bond of 1.51 Å.", "At a charge of +1, HSE06 leaves a force of 0.8 eV/Å, net of any in the perfect cell, on an atom, so that state might gain up to some tenths of an eV by relaxing. With self-interaction taken out, the study in r²SCAN traps a hole 0.63 eV from the valence-band top, at a charge of 0. Methods can differ by half an eV or more on such a carrier, even on one structure.", "In the study in r²SCAN, the last hole at a charge of +1 is bound hardly more deeply, if at all, than one that traps itself in the perfect crystal, which gains perhaps 0.15 eV with its self-interaction avoided. So it may belong or pass to the host, and that charge may not be stable. In such a compound of Pd, HSE06's gap may be too wide as well as too narrow, and the levels' depths err with it."]}, "run_times": {"this_property": ["Our DFT code, r²SCAN single point (20 atoms, 36 k-points): 16 s on 4 vCPUs (Intel Xeon).", "Our DFT code, HSE06 single point (20 atoms, 32 k-points): 1.9 min on 16 vCPUs (Intel Xeon).", "Our DFT code, r²SCAN single point with band energies (20 atoms, 72 k-points, bands at 4 k-points): 24 s on 4 vCPUs (Intel Xeon).", "Our DFT code, r²SCAN DFPT Γ-point phonons, permittivity and Born charges with their ground state (20 atoms, 75 k-points, further k-points of its own for the field's response): 82 s on 16 vCPUs (Intel Xeon).", "pydefect, finite-size charge corrections, 16 runs: 1 to 4 s each on 4 vCPUs (AMD EPYC), summing to 37 s.", "Its runs, timed or not, include those on the perfect crystal, and the semilocal search for the defect's structures."]}}